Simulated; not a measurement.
{"formula": "Bi2MnTe4", "space_group": "R-3m", "property": "the elastic constants, and the bulk, shear and Young's moduli, in HSE06+D3", "method": {"name": "small strains in HSE06, starting from the crystal as relaxed in HSE06+D3", "program": "dft", "run_in": "HSE06+D3", "as_run": ["The DFT code strained the relaxed crystal in HSE06+D3. Its stresses aren't corrected for its coarse k-mesh, since we make no such correction for a magnetic insulator."], "in_general": "The crystal is relaxed in HSE06, with D3 dispersion if its ground state is in HSE06+D3 or has layers, chains or molecules, and strained slightly along each independent direction, in its magnetic order. Each cell's atoms are relaxed on a coarse k-mesh, and r²SCAN's change of stress on a fine one corrects for that, except in magnetic, correlated or nearly gapless insulators. The moduli are Hill's means at 0 K. The DFT code relaxes the crystal and each strained cell's atoms, and gives the stresses. Our own scripts combine them and fit the constants."}, "notes": ["The DFT code strained the relaxed crystal in HSE06+D3. Its stresses aren't corrected for its coarse k-mesh, since we make no such correction for a magnetic insulator."], "caution": "Some of these results are doubtful; see the notes after them.", "structure": {"cell": {"a": 4.253, "c": 39.992}, "sites": [["Bi", "6c", 0, 0, 0.4237], ["Mn", "3a", 0, 0, 0], ["Te", "6c", 0, 0, 0.1335], ["Te", "6c", 0, 0, 0.295]], "relaxed_in": "HSE06+D3", "starting_structure": "a measured one from the Crystallography Open Database"}, "values": {"bulk_modulus_in_HSE06+D3_in_GPa": 46, "shear_modulus_in_HSE06+D3_in_GPa": 27, "Young's_modulus_in_HSE06+D3_in_GPa": 67}, "notes_on_the_results": {"notes": ["Elastic constants in GPa (atoms relaxed under strains of about 1%, x along a and y in the plane of a and b): C₁₁ = 86.5, C₁₂ = 26.2, C₁₃ = 31.7, C₃₃ = 61.3, C₄₄ = 34.9, C₁₄ = 14.3.", "A polycrystal, by Hill's mean: bulk modulus 45.6 GPa, shear modulus 26.7 GPa, Young's modulus 67.1 GPa, Poisson's ratio 0.25."], "on_the_method": {"caveats": ["D3's coefficients change steeply with this crystal's size, which may have given it a false cell, energy, modulus or magnetic order."]}}, "run_times": {"this_calculation": ["HSE06+D3 relaxation in a fixed cell for the elastic constants, 5 runs (14 atoms, 25 k-points, spin-polarised): from 2.5 min (1 step) to 27 min (7 steps) on 16 vCPUs, summing to 1.7 h."]}}